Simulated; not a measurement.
{"formula": "ScCuIn", "space_group": "P-6m2", "property": "relaxed structure and formation energy", "method": {"name": "r²SCAN", "program": "dft", "known_error": "On alloys and other crystals with few anions or none in our tests, it missed measured formation enthalpies by 0.05 eV per atom and volumes by 1.5% on average. Its competing phases and elements may have used any of our builds. Put on one zero, their energies agreed within 0.13 meV per atom in nine of ten, but about one magnetic run in fifty ended in another state."}, "notes": ["A learned potential took the relaxation's first steps, and DFT finished it. No distortion of lower symmetry was looked for, except any that an order of spins or orbitals brings, so the crystal may be unstable against one.", "The hull is built from a list of measured and predicted phases of these elements, in the same method. Most of those were relaxed by a learned potential and then loosely by DFT, which in a few left the potential's cell as it was.", "In our tests the cohesive energies of 22 transition metals missed by 0.4 eV per atom on average, and a compound carries its elements' errors in proportion.", "The states at the Fermi level are averaged over about 0.1 eV.", "The formation energy is relative to hcp Sc (ferromagnetic in r²SCAN, unlike the real metal; the moments lower that metal by about 40 meV per Sc atom), fcc Cu and tetragonal In.", "This is the lowest state found from six collinear starts."], "structure": {"cell": {"a": 4.481, "c": 3.271}, "sites": [["Sc", "1a", 0, 0, 0], ["Cu", "1d", "1/3", "2/3", 0.5], ["In", "1f", "2/3", "1/3", 0.5]], "relaxed_in": "r²SCAN", "before_relaxation": {"source": "a guess, made by putting other elements into a known structure and scaling its cell", "space_group": "P-6m2", "cell": {"a": 4.595, "c": 3.163}, "sites": [["Sc", "1a", 0, 0, 0], ["Cu", "1d", "1/3", "2/3", 0.5], ["In", "1f", "2/3", "1/3", 0.5]]}}, "values": {"formation_energy_eV_per_atom": -0.363, "energy_above_hull_meV_per_atom": 68, "cohesive_energy_eV_per_atom": 3.8, "band_gap_eV": 0.0, "states_at_fermi_level_per_eV_per_atom": 0.61, "unenhanced_sommerfeld_coefficient_mJ_per_K2_per_mol_of_atoms": 1.45, "density_g_per_cm3": 6.52, "volume_Å3_per_atom": 18.96, "magnetic_order": "none", "dimensions_of_bonding": 3, "is_polar": false, "nearest_neighbours_Å": {"Cu–In": 2.59, "Sc–In": 3.06}, "neighbours": {"Sc": "6 In at 3.06 Å, 6 Cu at 3.06 Å and 2 Sc at 3.27 Å", "Cu": "3 In at 2.59 Å, 6 Sc at 3.06 Å and 2 Cu at 3.27 Å", "In": "3 Cu at 2.59 Å, 6 Sc at 3.06 Å and 2 In at 3.27 Å"}, "lowest_mixture_of_other_formulas": [{"formula": "ScIn", "space_group": "P4/mmm", "share_of_atoms": 0.5, "formation_energy_eV_per_atom": -0.556, "structure_is_from": "the Materials Project"}, {"formula": "ScCu4In", "space_group": "F-43m", "share_of_atoms": 0.5, "formation_energy_eV_per_atom": -0.3, "structure_is_from": "the Materials Project"}], "energy_above_that_mixture_meV_per_atom": 65}, "notes_on_the_results": {"notes": ["The crystal lies 68 meV per atom above another structure of this formula, one built by analogy with a form of YCuIn, in space group P-62m. That structure has a formation energy of −0.431 eV per atom and 18.5 Å³ per atom, and is listed with 9 atoms in its primitive cell. On its own mesh of k-points, that structure's gap is zero in r²SCAN."]}, "run_times": {"relaxation_and_ground_state": ["The learned potential PET-MAD, first guess at the structure, which DFT may not use (3 atoms): 10 s on 4 vCPUs (AMD EPYC).", "r²SCAN single point, 9 runs: from 4 s (3 atoms, 768 k-points, light settings) to 32 s (6 atoms, 384 k-points, spin-polarised, light settings) on 4 vCPUs, summing to 2.2 min.", "r²SCAN relaxation, 2 runs (3 atoms, 972 k-points, spin-polarised, 6 steps): 34 to 61 s each on 4 vCPUs (Intel Xeon).", "r²SCAN relaxation, 3 runs (3 atoms, 4,500 k-points, 5 steps): from 11 s to 30 s (spin-polarised) on 16 vCPUs, summing to 57 s.", "r²SCAN single point with band energies (3 atoms, 972 k-points, bands at 309 k-points): 29 s on 4 vCPUs (Intel Xeon).", "Together these used 33 vCPU-minutes."]}}